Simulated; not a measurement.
{"series": "Reduction of Cr(III) with 2 × L, at a net charge of +1, to Cr(II), with no proton", "what_changes": "the ligand L", "about": "These values are gathered from the members' own records, and the series may have further members that aren't given here. A pair of members is compared in the methods that have both. The methods disagree on it if two put it in opposite orders, each by more than any stated margin, and it's otherwise too close to tell if one is within that margin. Signs are counted likewise. A percentage is null where the mean size is within the margin. Agreement between methods doesn't show that they're right.", "quantities": [{"quantity": "standard potential against the hydrogen electrode, in V, with 12 outer waters", "methods_and_checks": ["Single points in def2-TZVPD and SMD water, with any CCSD(T) in a local approximation (DLPNO) and near its basis limit, on B3LYP-D4's structures and vibrations of the lowest forms that a learned potential proposed, at 25 °C. Any CCSD(T) has ωB97M-V's outer waters. All methods share their arrangements, which scatter by about 6 kJ/mol a solute, so small differences between members may be chance. Against 76 potentials that were measured, or follow from measured constants, ωB97M-V's values with 12 outer waters were 0.20 V off on average (34% of their mean size), with a mean error of +0.12. The other methods' average misses were: PBE0-D3(BJ) 0.19, r²SCAN-D4 0.31, CCSD(T) 0.08 (on 12). Between like-charged cases that differ only in the ion or the ligand, the 104 changes were off by 35% of their measured mean size, and 96% of the 83 of 0.2 V or more had the right sign. Within one oxidation state, the 46 changes were off by 14% of their measured mean size, and 100% of the 35 of 0.2 V or more had the right sign. The check of ωB97M-V, whose marks were 0.3 V, 50% and 85%, was passed."], "members": [{"member": "chloride", "note": "[CrCl₂(H₂O)₄]⁺ + e⁻ ⇌ [CrCl₂(H₂O)₃] + H₂O.", "ωB97M-V": -0.35, "PBE0-D3(BJ)": -0.26, "r²SCAN-D4": -0.77}, {"member": "fluoride", "note": "[CrF₂(H₂O)₄]⁺ + e⁻ ⇌ [CrF₂(H₂O)₃] + H₂O.", "ωB97M-V": -0.58, "PBE0-D3(BJ)": -0.47, "r²SCAN-D4": -0.99}], "agreement": {"margin": 0.05, "all methods": {"on_each_member's_sign": {"agree": 2, "disagree": 0}, "on_each_pair's_order": {"agree": 1, "disagree": 0}}, "PBE0-D3(BJ) against ωB97M-V": {"on_each_member's_sign": {"agree": 2, "disagree": 0}, "on_each_pair's_order": {"agree": 1, "disagree": 0}, "mean_difference": 0.1, "mean_absolute_difference_as_percent_of_the_mean_size": 21.5, "mean_absolute_difference_in_changes_between_members_as_percent_of_their_mean_size": 8.7}, "r²SCAN-D4 against ωB97M-V": {"on_each_member's_sign": {"agree": 2, "disagree": 0}, "on_each_pair's_order": {"agree": 1, "disagree": 0}, "mean_difference": -0.415, "mean_absolute_difference_as_percent_of_the_mean_size": 89.2, "mean_absolute_difference_in_changes_between_members_as_percent_of_their_mean_size": 4.3}}}, {"quantity": "standard potential against the hydrogen electrode, in V, with no outer waters", "methods_and_checks": ["Single points in def2-TZVPD and SMD water, with any CCSD(T) in a local approximation (DLPNO) and near its basis limit, on B3LYP-D4's structures and vibrations of the lowest forms that a learned potential proposed, at 25 °C. Each species' form was chosen by ωB97M-V, allowing for outer waters, and so needn't be its lowest without them, or in another method. Against 76 potentials that were measured, or follow from measured constants, ωB97M-V's values with no outer waters were 0.47 V off on average (83% of their mean size), with a mean error of +0.43. The other methods' average misses were: PBE0-D3(BJ) 0.36, r²SCAN-D4 0.27, LC-ωPBE-D3(BJ) 0.44, CCSD(T) 0.29 (on 12). Between like-charged cases that differ only in the ion or the ligand, the 104 changes were off by 29% of their measured mean size, and 99% of the 83 of 0.2 V or more had the right sign. Within one oxidation state, the 46 changes were off by 18% of their measured mean size, and 100% of the 35 of 0.2 V or more had the right sign. The check of ωB97M-V, whose marks were 0.3 V, 50% and 85%, was missed."], "members": [{"member": "chloride", "note": "[CrCl₂(H₂O)₄]⁺ + e⁻ ⇌ [CrCl₂(H₂O)₃] + H₂O.", "ωB97M-V": 0.19, "PBE0-D3(BJ)": 0.0, "r²SCAN-D4": -0.46, "LC-ωPBE-D3(BJ)": 0.12}, {"member": "fluoride", "note": "[CrF₂(H₂O)₄]⁺ + e⁻ ⇌ [CrF₂(H₂O)₃] + H₂O.", "ωB97M-V": -0.35, "PBE0-D3(BJ)": -0.48, "r²SCAN-D4": -0.96, "LC-ωPBE-D3(BJ)": -0.37}], "agreement": {"margin": 0.05, "all methods": {"on_each_member's_sign": {"agree": 1, "disagree": 1}, "on_each_pair's_order": {"agree": 1, "disagree": 0}}, "PBE0-D3(BJ) against ωB97M-V": {"on_each_member's_sign": {"agree": 1, "disagree": 0, "too_close_to_tell": 1}, "on_each_pair's_order": {"agree": 1, "disagree": 0}, "mean_difference": -0.16, "mean_absolute_difference_as_percent_of_the_mean_size": 59.3, "mean_absolute_difference_in_changes_between_members_as_percent_of_their_mean_size": 11.1}, "r²SCAN-D4 against ωB97M-V": {"on_each_member's_sign": {"agree": 1, "disagree": 1}, "on_each_pair's_order": {"agree": 1, "disagree": 0}, "mean_difference": -0.63, "mean_absolute_difference_as_percent_of_the_mean_size": 233.3, "mean_absolute_difference_in_changes_between_members_as_percent_of_their_mean_size": 7.4}, "LC-ωPBE-D3(BJ) against ωB97M-V": {"on_each_member's_sign": {"agree": 2, "disagree": 0}, "on_each_pair's_order": {"agree": 1, "disagree": 0}, "mean_difference": -0.045, "mean_absolute_difference_as_percent_of_the_mean_size": 16.7, "mean_absolute_difference_in_changes_between_members_as_percent_of_their_mean_size": 9.3}}}]}